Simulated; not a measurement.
{"film": "amorphous Sn–Zn oxide (Sn:Zn = 1:2)", "defect": "one added H", "series": "Added H atoms in amorphous Sn–Zn oxide (Sn:Zn = 1:2), from site to site", "method": "Plane-wave PAW DFT in our DFT code, at the one k-point (¼, ¼, ¼) and at the film's own fixed lattice. r²SCAN found the structures, with the middle of a smooth cutoff at 330 eV in the searches and then at 540 eV. HSE06, DD-PBE0 and HISS are single points at those structures, at 510 eV. DD-PBE0 has 1/ε∞ = 0.269 of exact exchange, by the film's calculated ε∞, and HISS is a double range-separated hybrid. An even number of electrons was relaxed without spin, and then tested for a lower magnetic state in r²SCAN, but in the hybrids only at saddles with a narrow gap. \"HSE06, relaxed\" is no single point, but has each structure converged again in HSE06. At each charge DFT relaxed starting structures about the site, and for a full shell that stayed there a learned potential proposed more. The lowest form at the site was taken, which needn't be the lowest in the cell. Where hops were searched, it then settled, step by step, into any lower minimum that it reaches with its electrons kept, either over less than 0.2 eV or, if that minimum is no hop away, by a way no higher than its lowest hop. Values are for the settled form unless they say otherwise. H was searched throughout one sphere, of radius 3.5 Å about an O, so its forms lie at different places. At +1 it's a hydroxyl. At −1 it was searched as H⁻ on metal, and separately as a hydroxyl beside two electrons that metals trap within 4.2 Å of the H, and a level takes the lower of those in each method unless it says otherwise. That second search mostly began by drawing two metals together as the O between them made way, or by making room for a lone pair on any Sn, Sb or Ge. It had no learned potential, hops or settling, so how fast its form arises is unknown, and charge 0 wasn't started from it. A hop moves an O or H by over 1.5 Å to another site, or changes what an H is bonded to. It keeps any trapped electrons at every minimum and saddle on its way, and in r²SCAN has a barrier back of at least 0.15 eV. Its barrier is r²SCAN's highest saddle over the start, with no zero-point energy or correction for images. Where it has several, those within 0.1 eV of that one were tested too, and some lower ones, as where its prefactor is large. Its rate adds the waiting time over any of them that lengthens the wait by a quarter or more in some method. An untested one may still be the slowest. A rate is along that one way, and counts no time in any minimum but the start. A hop's end may fall further. A single hop may be undone, so these aren't the activation energies of diffusion. Climbing-image nudged elastic bands (NEBs) ran towards the likeliest neighbouring minima. A saddle was sought at each hump, and any that converged was relaxed down both sides, until saddles, or NEBs with no hump, joined the two ends, or a few rounds had run. The lowest hops found are given, with each sort of end in turn. Rates are from harmonic transition-state theory with quantum modes and no thermal expansion, times Skodje and Truhlar's tunnelling factor for a parabolic barrier. A prefactor is one saddle's rate divided by exp(−barrier/kT), so it includes the zero-point energy, which the barrier leaves out. Every method's rate has r²SCAN's prefactor, in which any other mode within 15 cm⁻¹ of zero counts as 15. The modes are the whole cell's, at the lower cutoff. Structures and charges are r²SCAN's. A metal counts as bonded to O and to H within 2.6 and 2.35 Å for Sn and 2.5 and 2.25 Å for Zn. A bond to O is broken or made if it passes that by 0.15 Å on both sides. Coordinates are in Å from the O, the vacant site, the H or the middle of two H.", "film's_making": "The film is modelled by 6 cubic and periodic cells of 154 atoms, with no surface and no hydrogen of their own. They're fully oxidised (Sn at +4, Zn at +2), so no cation dopes them, and they have no carriers. A learned potential cooled each from a melt, at 30 K/ps from 1,900 to 700 K, at no pressure. Its cations began mixed at random, and cells so small can't show whether they would separate. 1 more of this film's cells was dropped for beginning to crystallise. r²SCAN relaxed the cells to zero pressure, though a cube keeps a shear stress, mostly of 1 to 2 GPa, and aged them: it put a vacancy (neutral, and +2) or a proton at each O, or a hydride beside each metal atom, relaxed, undid that and relaxed again, and kept forms that were over 0.04 eV lower with no O–O or metal–metal bond. A wider search can still find lower ones. A sputtered or ALD film isn't made so, and its structure may differ.", "known_errors": "A random sample of defects was repeated, across some tens of amorphous oxides of In or Sn with various other cations. At the same structures, 55 r²SCAN barriers differed in VASP by 0.04 eV (root mean square; 5% of their mean). Against the RPA at the same structures, 227 barriers differed by 14% of their mean in r²SCAN, 8% in HSE06, 7% in DD-PBE0 and 18% in HISS (root mean squares). On average r²SCAN's were 7% lower, and HISS's 7% higher. The following tests are of the same methods in amorphous In–Ga–Zn oxides, and not in this film. At 34 sites r²SCAN's search was repeated with twice the effort and another seed. Of their 50 lowest barriers, 37 stayed within 0.05 eV. The rest moved by a median of 24%, and three several-fold, mostly as the defect began in another form. At the full cutoff and with opposite finite differences, 12 hops' r²SCAN prefactors moved by 0.08 of a decade (root mean square; 20%), but the harmonic approximation itself wasn't tested. Converged again in cells eight times as large, in r²SCAN at the lower cutoff, 61 barriers moved by 0.10 eV (root mean square; 12% of their mean), and most where the defect rearranges the film widely. Nine more had saddles whose filled level lay over r²SCAN's conduction edge or within 0.3 eV of it, and at least four of those ionised. Even with their electrons kept at the defect, the nine fell by 25% on average (17% in HSE06 at those structures), and two by over 75%. ", "lab_check": "Nothing that this method gives for defects in this film has been checked against measurements. Against six measured amorphous oxides with Sn or Mg, HSE06's gaps were on average 31% too narrow, and HISS's and DD-PBE0's 12 and 15% off (root mean squares). What follows is of the same method in oxides of In, Ga and Zn alone. We found no measurement of single hops in a film, or of H⁻'s, so only H⁺'s long-range diffusion was tested. For H⁺ in crystalline In₂O₃, HSE06's diffusivity at 450 °C was 6 times the measured one, within our bar of 30 times, but its activation energy was 44% (0.21 eV) too high, which misses our bar of 25%. In amorphous InGaZnO₄, HSE06's diffusivity (a geometric mean of eight cells) was off from four measured ones by a factor of 12 (from the logarithms' root mean square), within the bar of 30, being about 12 times too low at 100 °C and 19 times too high at 400. Its activation energy was 54% (0.44 eV) over the slope through those four, which misses the bar of 25%, and the other methods' were 46 to 68% over. The search was widened after the first comparison, in which HSE06 had a factor of 14 and 61%. The four are from one study, by way of a later paper's figure, of films rich in H whose ratio we took to be 1:1:1, and don't lie on one line: deuterium's slope up to 200 °C is 0.89 eV, and H's from 300 °C is 1.29. In crystalline ZnO, where we set no bar as measured slopes disagree, HSE06's diffusivity at 300 °C was about 85 times two measured ones, which traps may lower. Models of films' anneals and transistors' drift that were built on like calculations have missed their tests against measurements.", "cell": {"atoms": "Sn22 Zn44 O88", "side_Å": 12.42, "film's_density_g/cm³": 5.98}, "site": "cell 6, site 147, an O that was chosen at random, apart from its cell's others", "charges": [{"charge": "+1", "start": {"hydrogen_is": "a hydroxyl", "hydrogen": [{"nearest_O_Å": 1.018, "next_O_Å": 1.55, "between_those_O_Å": 2.56, "nearest_O's_metals": "Zn at 1.99 Å (4 O), Zn at 2.05 Å (4 O), Sn at 2.20 Å (6 O)", "Bader_charge_e": 0.63}]}, "search": "34 relaxations at neighbouring places, 79 NEBs and 100 saddles", "hops": [{"hop": "the proton moves to another O", "saddles_on_the_way": 3, "H_moves_Å": [2.71], "film's_change": {"furthest_move": "Zn by 0.80 Å", "move_over_0.5_Å": "1 Zn", "bonds_broken": "1 Zn–O", "bonds_made": "2 Zn–O"}, "saddle": {"its_unstable_mode_moves_most": "H", "hydrogen": [{"nearest_O_Å": 0.972, "next_O_Å": 2.06, "between_those_O_Å": 2.61, "nearest_O's_metals": "Sn at 2.10 Å (6 O), Sn at 2.13 Å (6 O)", "Bader_charge_e": 0.6}], "atoms_within_3.5_Å_of_the_moving_H_xyz": "H 0.00 0.00 0.00; O 0.59 0.63 0.44; O -0.68 0.66 -1.84; Zn -1.45 -0.06 1.88; Sn 2.28 0.50 -0.85; O 0.05 -2.29 1.16; Zn -2.34 1.08 -1.01; O -2.22 1.38 0.96; Sn 1.81 0.39 2.14; O 1.78 -0.98 -2.04; O 2.64 -1.05 0.58; Zn -0.06 -0.83 -2.87; O -0.06 0.14 3.17; Zn -0.03 2.32 -2.40; O 2.88 1.60 0.86; O 1.85 2.21 -1.85; Zn -0.01 -3.44 -0.45", "imaginary_wavenumber_cm⁻¹": 345}, "end": {"hydrogen_is": "a hydroxyl", "hydrogen": [{"nearest_O_Å": 0.996, "next_O_Å": 1.59, "between_those_O_Å": 2.59, "nearest_O's_metals": "Zn at 1.97 Å (4 O), Zn at 2.00 Å (4 O), Zn at 2.07 Å (5 O)", "Bader_charge_e": 0.62}]}, "end_over_the_start_eV": {"r²SCAN": -0.36, "HSE06": -0.4, "DD-PBE0": -0.41, "HISS": -0.38, "HSE06, relaxed": -0.4}, "barrier_eV": {"r²SCAN": 0.36, "HSE06": 0.38, "DD-PBE0": 0.37, "HISS": 0.4, "HSE06, relaxed": 0.38}, "barrier's_range_across_methods": {"eV": 0.04, "percent_of_their_mean": 11}, "zero-point_change_eV": -0.03, "rates": {"100 °C": {"prefactor_THz": 8.1, "log10_of_the_rate_per_second": {"r²SCAN": 8.1, "HSE06": 7.8, "DD-PBE0": 7.9, "HISS": 7.5, "HSE06, relaxed": 7.7}, "range_in_decades": 0.5, "H's_rate_over_D's": 1.2}, "250 °C": {"prefactor_THz": 8.2, "log10_of_the_rate_per_second": {"r²SCAN": 9.5, "HSE06": 9.3, "DD-PBE0": 9.3, "HISS": 9.1, "HSE06, relaxed": 9.2}, "range_in_decades": 0.4, "H's_rate_over_D's": 1.2}, "400 °C": {"prefactor_THz": 8.7, "log10_of_the_rate_per_second": {"r²SCAN": 10.3, "HSE06": 10.1, "DD-PBE0": 10.2, "HISS": 9.9, "HSE06, relaxed": 10.1}, "range_in_decades": 0.3, "H's_rate_over_D's": 1.2}}}, {"hop": "the proton moves to another O", "saddles_on_the_way": 2, "H_moves_Å": [2.49], "film's_change": {"furthest_move": "Sn by 0.63 Å", "move_over_0.5_Å": "1 Sn", "bonds_broken": "1 Sn–O", "bonds_made": "1 Sn–O"}, "saddle": {"its_unstable_mode_moves_most": "H", "hydrogen": [{"nearest_O_Å": 1.176, "next_O_Å": 1.25, "between_those_O_Å": 2.37, "nearest_O's_metals": "Sn at 2.08 Å (6 O), Sn at 2.16 Å (6 O), Sn at 2.37 Å (6 O)", "Bader_charge_e": 0.6}], "atoms_within_3.5_Å_of_the_moving_H_xyz": "H 0.00 0.00 0.00; O 1.04 -0.53 -0.17; O -0.79 0.96 0.09; Sn 0.67 1.47 -1.38; O -1.48 -1.52 0.78; Sn 0.18 1.55 1.80; Sn 0.53 -1.93 1.28; O 0.87 -0.26 2.42; O 0.38 0.03 -2.68; O 1.35 2.40 0.38; Zn -2.60 0.59 1.02; Zn -1.49 -2.59 -0.89; Sn 3.20 -0.55 -0.21; O 0.27 -3.29 -0.21; O 2.82 1.20 -1.39; O -1.62 1.07 2.78; O -1.99 1.64 -2.26", "imaginary_wavenumber_cm⁻¹": 836}, "end": {"hydrogen_is": "a hydroxyl", "hydrogen": [{"nearest_O_Å": 0.999, "next_O_Å": 1.54, "between_those_O_Å": 2.47, "nearest_O's_metals": "Sn at 2.08 Å (6 O), Sn at 2.12 Å (6 O)", "Bader_charge_e": 0.62}]}, "end_over_the_start_eV": {"r²SCAN": 0.2, "HSE06": 0.16, "DD-PBE0": 0.15, "HISS": 0.13, "HSE06, relaxed": 0.16}, "barrier_eV": {"r²SCAN": 1.12, "HSE06": 1.17, "DD-PBE0": 1.2, "HISS": 1.35, "HSE06, relaxed": 1.18}, "barrier's_range_across_methods": {"eV": 0.23, "percent_of_their_mean": 19}, "zero-point_change_eV": -0.14, "rates": {"100 °C": {"prefactor_THz": 770.0, "log10_of_the_rate_per_second": {"r²SCAN": -0.3, "HSE06": -1.0, "DD-PBE0": -1.3, "HISS": -3.4, "HSE06, relaxed": -1.0}, "range_in_decades": 3.1, "H's_rate_over_D's": 3.4}, "250 °C": {"prefactor_THz": 240.0, "log10_of_the_rate_per_second": {"r²SCAN": 3.6, "HSE06": 3.1, "DD-PBE0": 2.9, "HISS": 1.4, "HSE06, relaxed": 3.0}, "range_in_decades": 2.2, "H's_rate_over_D's": 2.3}, "400 °C": {"prefactor_THz": 140.0, "log10_of_the_rate_per_second": {"r²SCAN": 5.7, "HSE06": 5.4, "DD-PBE0": 5.2, "HISS": 4.0, "HSE06, relaxed": 5.3}, "range_in_decades": 1.7, "H's_rate_over_D's": 1.9}}}, {"hop": "the proton moves to another O", "saddles_on_the_way": 3, "at_the_highest": "H turns on its O", "H_moves_Å": [3.52], "film's_change": {"furthest_move": "Zn by 1.03 Å", "move_over_0.5_Å": "2 Zn and 1 O", "bonds_broken": "2 Zn–O", "bonds_made": "2 Zn–O"}, "saddle": {"its_unstable_mode_moves_most": "H", "hydrogen": [{"nearest_O_Å": 0.968, "next_O_Å": 2.44, "between_those_O_Å": 3.02, "nearest_O's_metals": "Zn at 2.02 Å (4 O), Zn at 2.03 Å (4 O), Zn at 2.22 Å (5 O)", "Bader_charge_e": 0.53}], "atoms_within_3.5_Å_of_the_moving_H_xyz": "H 0.00 0.00 0.00; O -0.57 0.09 -0.78; Zn -2.04 -0.65 0.41; Sn 2.36 -0.43 -0.17; O -1.03 -0.65 2.11; Zn -1.26 2.17 -0.43; Zn -0.11 -1.10 -2.35; O 2.20 1.17 1.05; O 1.80 -1.58 1.40; O 1.61 -1.68 -1.56; O -0.26 2.57 1.36; Zn -0.50 1.16 2.64; O 0.50 2.66 -1.28; O -2.98 1.00 0.09; O 2.71 1.07 -1.48; Sn 1.56 2.97 0.36", "imaginary_wavenumber_cm⁻¹": 84}, "end": {"hydrogen_is": "a hydroxyl", "hydrogen": [{"nearest_O_Å": 0.982, "next_O_Å": 1.88, "between_those_O_Å": 2.82, "nearest_O's_metals": "Sn at 2.08 Å (6 O), Sn at 2.08 Å (6 O)", "Bader_charge_e": 0.63}]}, "end_over_the_start_eV": {"r²SCAN": 0.15, "HSE06": 0.21, "DD-PBE0": 0.22, "HISS": 0.29, "HSE06, relaxed": 0.21}, "barrier_eV": {"r²SCAN": 1.13, "HSE06": 1.18, "DD-PBE0": 1.19, "HISS": 1.22, "HSE06, relaxed": 1.18}, "barrier's_range_across_methods": {"eV": 0.08, "percent_of_their_mean": 7}, "zero-point_change_eV": -0.02, "other_saddles_that_slow_it": [{"over_r²SCAN's_highest_eV": {"r²SCAN": -0.02, "HSE06": 0.01, "DD-PBE0": 0.01, "HISS": 0.08}, "imaginary_wavenumber_cm⁻¹": 80, "zero-point_change_eV": -0.02, "prefactor_THz": {"100 °C": 36.0, "250 °C": 42.0, "400 °C": 48.0}}, {"over_r²SCAN's_highest_eV": {"r²SCAN": -0.07, "HSE06": -0.07, "DD-PBE0": -0.06, "HISS": -0.02}, "imaginary_wavenumber_cm⁻¹": 798, "zero-point_change_eV": -0.12, "prefactor_THz": {"100 °C": 570.0, "250 °C": 270.0, "400 °C": 180.0}}], "rates": {"100 °C": {"prefactor_THz": 46.0, "log10_of_the_rate_per_second": {"r²SCAN": -1.9, "HSE06": -2.7, "DD-PBE0": -2.9, "HISS": -3.9, "HSE06, relaxed": -2.7}, "range_in_decades": 2.1, "H's_rate_over_D's": 0.9}, "250 °C": {"prefactor_THz": 53.0, "log10_of_the_rate_per_second": {"r²SCAN": 2.5, "HSE06": 1.9, "DD-PBE0": 1.8, "HISS": 1.1, "HSE06, relaxed": 2.0}, "range_in_decades": 1.4, "H's_rate_over_D's": 0.9}, "400 °C": {"prefactor_THz": 60.0, "log10_of_the_rate_per_second": {"r²SCAN": 5.0, "HSE06": 4.5, "DD-PBE0": 4.4, "HISS": 3.9, "HSE06, relaxed": 4.6}, "range_in_decades": 1.1, "H's_rate_over_D's": 0.9}}, "notes": ["Its rates, and H's over D's (in r²SCAN), count the other saddles given too, while the barrier and the prefactor beside them are those of r²SCAN's highest alone. A height over it is from single points at both saddles, as the search left them, with spin tested only at a narrow gap. Relaxed HSE06 takes HSE06's."]}], "notes": ["It also shifts to and from a neighbouring place, over less than 0.2 eV and with too low a barrier back to count as a hop."]}, {"charge": "−1", "start": {"hydrogen_is": "H on metal", "hydrogen": [{"nearest_O_Å": 2.403, "its_metals": "Sn at 1.71 Å (5 O), Zn at 1.86 Å (4 O)", "Bader_charge_e": -0.38}]}, "search": "22 relaxations at neighbouring places, 19 NEBs and 30 saddles", "hops": [{"hop": "from H on metal to a hydroxyl", "saddles_on_the_way": 1, "H_moves_Å": [2.42], "film's_change": {"furthest_move": "Zn by 0.93 Å", "move_over_0.5_Å": "1 Zn", "bonds_broken": "2 Zn–O"}, "saddle": {"its_unstable_mode_moves_most": "H", "hydrogen": [{"nearest_O_Å": 1.423, "next_O_Å": 2.41, "between_those_O_Å": 2.92, "nearest_O's_metals": "Zn at 2.02 Å (4 O), Zn at 2.09 Å (4 O), Zn at 2.10 Å (5 O), Zn at 2.23 Å (5 O)", "its_metals": "Sn at 1.83 Å (5 O), Zn at 2.01 Å (4 O), Zn at 2.20 Å (5 O)", "Bader_charge_e": -0.02}], "atoms_within_3.5_Å_of_the_moving_H_xyz": "H 0.00 0.00 0.00; O -1.06 0.86 0.39; Sn 0.93 -1.38 -0.75; Zn 0.59 1.92 -0.10; Zn -0.28 0.12 2.18; O -1.31 -1.33 -1.52; O 1.20 1.72 1.74; Zn -2.75 -0.23 -0.57; O 1.43 -0.81 2.49; O 1.15 -0.35 -2.74; O 0.29 -2.94 0.57; Zn -0.83 -0.09 -2.94; O -1.67 -1.36 2.37; O 2.17 2.34 -1.13; Zn -2.28 1.82 1.80; O 2.93 -1.69 -0.54; Zn -1.79 -2.91 0.72", "imaginary_wavenumber_cm⁻¹": 866}, "end": {"hydrogen_is": "a hydroxyl", "hydrogen": [{"nearest_O_Å": 0.967, "next_O_Å": 2.09, "between_those_O_Å": 3.02, "nearest_O's_metals": "Zn at 1.99 Å (4 O), Zn at 2.06 Å (5 O), Zn at 2.09 Å (4 O)", "Bader_charge_e": 0.57}], "trapped_electrons": {"of_the_highest_filled_level": "Sn with 4 O has 28% (and gains 1.02 e)"}}, "end_over_the_start_eV": {"r²SCAN": -0.56, "HSE06": -0.7, "DD-PBE0": -0.69, "HISS": -0.64, "HSE06, relaxed": -0.7}, "barrier_eV": {"r²SCAN": 0.57, "HSE06": 0.55, "DD-PBE0": 0.57, "HISS": 0.67, "HSE06, relaxed": 0.56}, "barrier's_range_across_methods": {"eV": 0.11, "percent_of_their_mean": 19}, "zero-point_change_eV": -0.07, "rates": {"100 °C": {"prefactor_THz": 370.0, "log10_of_the_rate_per_second": {"r²SCAN": 6.9, "HSE06": 7.1, "DD-PBE0": 6.8, "HISS": 5.6, "HSE06, relaxed": 7.1}, "range_in_decades": 1.5, "H's_rate_over_D's": 2.5}, "250 °C": {"prefactor_THz": 190.0, "log10_of_the_rate_per_second": {"r²SCAN": 8.8, "HSE06": 8.9, "DD-PBE0": 8.7, "HISS": 7.9, "HSE06, relaxed": 8.9}, "range_in_decades": 1.1, "H's_rate_over_D's": 1.9}, "400 °C": {"prefactor_THz": 140.0, "log10_of_the_rate_per_second": {"r²SCAN": 9.9, "HSE06": 10.0, "DD-PBE0": 9.8, "HISS": 9.1, "HSE06, relaxed": 10.0}, "range_in_decades": 0.8, "H's_rate_over_D's": 1.7}}, "notes": ["At the end, in r²SCAN, the highest filled level lies over the conduction edge or within 0.3 eV of it, so in a larger cell the band may take its electrons."]}, {"hop": "H moves among the metals", "saddles_on_the_way": 1, "H_moves_Å": [2.97], "film's_change": {"furthest_move": "O by 1.46 Å", "move_over_0.5_Å": "1 O and 3 Zn", "bonds_broken": "3 Zn–O", "bonds_made": "1 Sn–O and 1 Zn–O"}, "saddle": {"its_unstable_mode_moves_most": "H", "hydrogen": [{"nearest_O_Å": 2.012, "its_metals": "Zn at 1.60 Å (4 O), Zn at 1.78 Å (4 O), Sn at 2.25 Å (6 O)", "Bader_charge_e": -0.44}], "atoms_within_3.5_Å_of_the_moving_H_xyz": "H 0.00 0.00 0.00; Zn -0.18 0.86 1.33; Zn 1.24 0.51 -1.17; O 0.31 -1.36 -1.45; Sn -0.14 -2.17 0.58; O -1.38 -0.86 1.68; O 1.48 1.84 0.44; Zn -1.63 -1.04 -1.80; O -2.15 0.72 -1.77; O -1.34 2.47 1.07; O -2.08 -2.28 -0.29; O 3.07 -0.16 -0.60; O 1.88 -2.40 0.90; Zn -2.38 2.21 -0.53; O 0.35 0.82 3.19; O 0.74 1.19 -3.02", "imaginary_wavenumber_cm⁻¹": 421}, "end": {"hydrogen_is": "H on metal", "hydrogen": [{"nearest_O_Å": 2.355, "its_metals": "Zn at 1.71 Å (4 O), Zn at 1.79 Å (3 O), Zn at 2.06 Å (4 O)", "Bader_charge_e": -0.46}]}, "end_over_the_start_eV": {"r²SCAN": 0.55, "HSE06": 0.47, "DD-PBE0": 0.46, "HISS": 0.49, "HSE06, relaxed": 0.46}, "barrier_eV": {"r²SCAN": 1.13, "HSE06": 1.13, "DD-PBE0": 1.14, "HISS": 1.29, "HSE06, relaxed": 1.13}, "barrier's_range_across_methods": {"eV": 0.16, "percent_of_their_mean": 14}, "zero-point_change_eV": -0.05, "rates": {"100 °C": {"prefactor_THz": 150.0, "log10_of_the_rate_per_second": {"r²SCAN": -1.1, "HSE06": -1.1, "DD-PBE0": -1.3, "HISS": -3.2, "HSE06, relaxed": -1.0}, "range_in_decades": 2.2, "H's_rate_over_D's": 1.4}, "250 °C": {"prefactor_THz": 130.0, "log10_of_the_rate_per_second": {"r²SCAN": 3.2, "HSE06": 3.2, "DD-PBE0": 3.1, "HISS": 1.7, "HSE06, relaxed": 3.3}, "range_in_decades": 1.6, "H's_rate_over_D's": 1.4}, "400 °C": {"prefactor_THz": 120.0, "log10_of_the_rate_per_second": {"r²SCAN": 5.6, "HSE06": 5.6, "DD-PBE0": 5.5, "HISS": 4.4, "HSE06, relaxed": 5.7}, "range_in_decades": 1.2, "H's_rate_over_D's": 1.4}}}]}], "note_on_the_runs": "A run of rough relaxations has up to four, with the time of all and the steps of the longest.", "run_times": ["rough r²SCAN relaxations of a search, in our DFT code, 17 runs (155 atoms): 128 to 1,277 s each on 4 vCPUs (AMD EPYC, Intel Xeon).", "rough r²SCAN bands, with their saddles and descents, in our DFT code, 98 runs (155 atoms): 158 to 6,145 s each on 4 vCPUs (AMD EPYC, Intel Xeon).", "r²SCAN saddle search and single point, in our DFT code, 5 runs (155 atoms): 230 to 578 s each on 8 vCPUs (AMD EPYC, Intel Xeon).", "single points in HSE06, DD-PBE0, HISS, with the search for lower states, in our DFT code, 10 runs (155 atoms): 38 to 62 s each on one H100.", "HSE06 saddle search and single point, in our DFT code, 5 runs (155 atoms): 28 to 68 s each on one H100.", "r²SCAN relaxation and single point, in our DFT code, 5 runs (155 atoms): 135 to 493 s each on 8 vCPUs (AMD EPYC, Intel Xeon).", "HSE06 relaxation and single point, in our DFT code, 5 runs (155 atoms): 21 to 34 s each on one H100.", "the whole cell's rough r²SCAN force constants, by finite differences, in our DFT code, 9 runs (155 atoms): 139 to 196 s each on one H100.", "single points in r²SCAN, HSE06, DD-PBE0, HISS, with the search for lower states, in our DFT code, 3 runs (155 atoms): 37 to 50 s each on one H100."]}